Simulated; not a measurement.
{"material": "amorphous As₂₈Ge₂₁S₃₀Te₂₁", "family": "infrared chalcogenide glasses", "design": {"base": "As", "second": "Te", "second_percent": 21, "third": "S", "third_percent": 30, "fourth": "Ge", "fourth_percent": 21}, "nominal_atomic_percent": {"As": 28.0, "Ge": 21.0, "S": 30.0, "Te": 21.0}, "method": "One cell of this glass, which learned potentials quenched from the melt and DFT then relaxed. One cell's values scatter about the glass's. The melts were cooled under a load, which was chosen to bring six trial glasses near their measured densities. So fast a quench leaves more disorder than a real glass has, and the composition may really crystallise or unmix. VASP then calculated the cells in r²SCAN+rVV10 at one k-point, without spin. A cell counts as relaxed if no force is over 0.15 eV/Å. A learned potential proposes how the ions follow a strain or a field, and directions in which it slides are pinned. That can leave one cell's modulus a fifth too high. The moduli are Voigt's averages, an upper bound. Neighbours are counted within 0.4 Å of the sum of their covalent radii but not across four-membered rings, and their means are over the atoms. The mean bond length averages each kind of bond's median. The formation energy is from the elements' crystals and molecules, whose runs had their own cutoff and k-meshes, with no correction. The electrons' responses are plain r²SCAN's. The spectrum is of independent electrons on a finer mesh, with the empty bands raised by HSE06's shift. Tauc's line is fitted where α is 100,000 to 400,000 per cm. The index is at 1550 nm, from that spectrum alone. The index leaves out the defects' absorption, below the Tauc gap or under 0.25 eV in r²SCAN. A nearly gapless cell's index can be a fifth from the others'.", "check_against_measurements": {"summary": "Against measurements on chalcogenide films and glasses, this method's mean error, and its root-mean-square error in a change, were: density 3% low and 4% (32 cases, and 1 with no value); Young's modulus 14% low and 20% (32 cases); index 7% high and 11% (18 cases); dielectric constant κ 4% high and 24% (8 cases, and 2 with no value); Tauc gap 22% low and 29% (27 cases). Over amorphous materials of all sorts, they were 1% high and 2% for 50 bond lengths, and 1% high and 13% for 53 coordination numbers. Between like materials the Tauc gap did no better than predicting no change. There were too few cases to judge dielectric constant κ. No formation energy or thermal conductivity was compared.", "properties": {"density": {"bar": "met", "least_change_taken_as_resolved": "10%"}, "Young's modulus": {"bar": "missed, with an error in a change of 20%, against a bar of 13% and 44% for predicting no change", "least_change_taken_as_resolved": "22%"}, "refractive index": {"bar": "missed, with an error in a change of 11%, against a bar of 3.5% and 22% for predicting no change", "least_change_taken_as_resolved": "13%"}, "mean bond length": {"bar": "missed, with an error in a change of 2.7% among films, against a bar of 2% and 22% for predicting no change", "least_change_taken_as_resolved": "4%"}, "mean coordination number": {"bar": "missed, with an error in a change of 13% (15% among films), against a bar of 10% and 69% for predicting no change", "least_change_taken_as_resolved": "17%"}}, "failed": {"Tauc gap, between like materials": "an error in a change of 29%, against a bar of 9% and 24% for predicting no change"}}, "atoms_in_the_cell": {"As": 28, "Ge": 21, "S": 30, "Te": 21}, "density_g_per_cm3": 4.306, "youngs_modulus_gpa": 20.645, "mean_coordination": 2.68, "mean_bond_length_angstrom": 2.429, "formation_energy_ev_per_atom": -0.058, "bulk_modulus_gpa": 17.272, "shear_modulus_gpa": 7.936, "failures": [], "structure_from_the_learned_potential": {"cubic_cell_side_angstrom": 14.056, "positions_angstrom": {"As": [[11.73, 2.833, 5.582], [3.731, 2.905, 12.699], [3.135, 6.519, 4.686], [13.82, 12.39, 11.062], [13.893, 10.065, 11.886], [12.702, 1.016, 12.998], [2.432, 13.789, 5.161], [0.507, 6.378, 2.101], [1.379, 8.687, 1.829], [10.349, 8.888, 13.323], [4.579, 4.485, 10.92], [1.505, 3.562, 11.749], [13.698, 3.266, 13.522], [3.155, 11.645, 2.403], [9.744, 7.669, 2.977], [11.308, 12.184, 10.998], [10.428, 12.274, 6.238], [4.235, 12.169, 4.576], [2.912, 8.834, 3.832], [5.237, 3.19, 8.903], [13.097, 0.835, 5.106], [0.637, 3.275, 7.063], [1.102, 12.561, 3.46], [3.983, 13.383, 0.808], [4.778, 1.278, 2.107], [9.847, 2.636, 3.967], [11.878, 10.87, 13.068], [12.606, 13.396, 7.166]], "Ge": [[5.81, 13.896, 3.8], [10.109, 8.039, 5.407], [6.328, 4.742, 0.305], [3.049, 1.654, 3.768], [9.436, 3.809, 0.202], [0.688, 0.237, 1.772], [9.021, 5.02, 6.779], [7.298, 7.916, 2.933], [13.473, 8.809, 4.477], [0.43, 6.356, 9.61], [6.197, 11.164, 10.379], [12.457, 9.135, 10.093], [12.34, 6.357, 12.343], [7.81, 12.989, 13.043], [7.732, 11.267, 2.114], [10.228, 1.515, 13.331], [10.413, 1.846, 7.386], [2.781, 10.305, 12.197], [6.819, 7.784, 6.428], [4.472, 7.818, 11.97], [7.388, 1.832, 11.44]], "S": [[1.995, 14.038, 14.022], [4.111, 4.484, 0.251], [10.803, 6.369, 6.74], [12.682, 0.018, 0.981], [13.292, 6.599, 3.975], [9.74, 13.404, 14.029], [7.538, 3.387, 1.532], [11.782, 9.506, 5.705], [3.989, 9.232, 13.739], [9.349, 3.528, 8.43], [6.137, 1.266, 9.674], [8.494, 9.251, 6.347], [11.874, 7.432, 0.193], [13.539, 8.065, 8.481], [7.265, 6.04, 7.761], [0.416, 6.81, 11.828], [7.876, 13.226, 3.179], [6.364, 9.934, 3.248], [2.943, 8.829, 10.516], [2.466, 5.506, 2.848], [6.813, 11.317, 0.07], [6.578, 0.799, 13.222], [6.276, 6.72, 4.492], [13.57, 9.762, 2.477], [12.01, 4.164, 12.261], [9.54, 1.501, 11.127], [11.973, 0.842, 8.714], [11.082, 10.712, 9.299], [8.011, 12.452, 10.884], [8.537, 4.39, 4.709]], "Te": [[11.262, 3.876, 2.141], [4.233, 3.349, 5.315], [1.436, 9.58, 5.856], [6.072, 11.508, 7.726], [10.157, 10.151, 2.167], [2.812, 6.151, 8.54], [1.728, 1.232, 10.601], [0.911, 2.643, 2.716], [2.838, 2.019, 8.182], [6.829, 7.288, 0.45], [7.115, 4.473, 11.767], [13.252, 4.057, 9.054], [0.563, 12.168, 8.574], [6.83, 8.75, 10.968], [11.351, 13.27, 3.992], [8.697, 13.921, 7.229], [1.055, 5.86, 6.343], [10.521, 7.447, 10.836], [4.091, 12.383, 11.268], [6.318, 1.431, 5.831], [4.81, 9.105, 7.39]]}}, "structure_relaxed_by_dft": {"cubic_cell_side_angstrom": 14.097, "positions_angstrom": {"As": [[11.768, 2.903, 5.668], [3.65, 2.791, 13.02], [2.942, 6.716, 4.633], [0.115, 12.272, 11.102], [0.015, 9.932, 11.986], [12.684, 1.027, 13.166], [2.543, 0.103, 5.268], [0.384, 6.664, 1.995], [1.253, 8.993, 1.769], [10.509, 8.942, 13.153], [4.373, 4.26, 11.093], [1.473, 3.417, 11.906], [13.644, 3.309, 13.63], [2.954, 11.811, 2.764], [9.769, 7.844, 2.973], [11.647, 12.218, 10.924], [10.375, 12.426, 6.261], [4.258, 12.47, 4.753], [2.859, 9.022, 3.743], [4.943, 3.027, 9.021], [13.019, 0.834, 5.184], [0.978, 2.736, 7.215], [0.992, 12.88, 3.825], [3.818, 13.261, 0.96], [4.697, 1.275, 1.948], [9.948, 2.666, 4.001], [12.086, 10.883, 13.025], [12.572, 13.404, 7.155]], "Ge": [[5.786, 14.088, 3.715], [10.144, 8.168, 5.42], [6.286, 4.745, 0.356], [3.088, 1.899, 3.655], [9.358, 3.804, 0.227], [0.574, 0.314, 1.932], [9.084, 5.074, 6.832], [7.315, 8.02, 2.931], [13.496, 9.066, 4.5], [0.568, 6.106, 9.477], [6.257, 11.098, 10.418], [12.869, 9.126, 9.985], [12.506, 6.35, 12.286], [7.836, 12.954, 13.064], [7.709, 11.378, 2.142], [10.182, 1.47, 13.42], [10.412, 1.907, 7.457], [2.861, 10.195, 12.086], [6.866, 7.823, 6.437], [4.372, 7.631, 11.787], [7.401, 1.82, 11.461]], "S": [[1.782, 13.742, 0.144], [4.069, 4.582, 0.311], [10.845, 6.455, 6.715], [12.58, 0.101, 1.14], [13.27, 6.868, 3.901], [9.82, 13.299, 13.977], [7.477, 3.382, 1.595], [11.81, 9.633, 5.823], [3.712, 8.923, 13.667], [9.465, 3.655, 8.534], [6.195, 1.215, 9.683], [8.499, 9.34, 6.385], [12.019, 7.506, 0.062], [13.752, 7.887, 8.364], [7.297, 6.062, 7.768], [0.562, 6.646, 11.723], [7.856, 13.366, 3.151], [6.343, 10.025, 3.255], [2.909, 8.839, 10.34], [2.339, 5.77, 2.718], [6.74, 11.381, 0.116], [6.654, 0.766, 13.284], [6.363, 6.77, 4.485], [13.556, 10.098, 2.505], [12.005, 4.187, 12.263], [9.569, 1.498, 11.182], [11.926, 0.756, 8.715], [11.455, 10.748, 9.248], [8.059, 12.41, 10.901], [8.549, 4.314, 4.815]], "Te": [[11.213, 4.033, 2.136], [4.445, 3.692, 4.906], [1.485, 9.886, 5.762], [5.957, 11.489, 7.824], [10.126, 10.32, 2.182], [2.885, 5.819, 8.248], [1.756, 0.966, 11.075], [0.957, 2.812, 2.519], [2.773, 1.318, 8.543], [6.834, 7.307, 0.45], [6.978, 4.437, 11.807], [13.528, 3.721, 9.001], [1.169, 12.002, 8.806], [6.854, 8.699, 11.017], [11.226, 13.396, 3.977], [8.642, 0.021, 7.185], [1.001, 5.78, 6.109], [10.767, 7.572, 10.774], [4.288, 12.359, 11.595], [6.117, 1.606, 5.786], [4.81, 9.046, 7.44]]}}, "run_times": ["melt and quench on a learned NEP in LAMMPS, and an anneal on PET-MAD-S 1.6, 6 runs (100 atoms): 1,400 to 1,686 s each on 4 vCPUs (AMD EPYC).", "r²SCAN+rVV10 relaxation in VASP, 6 runs (100 atoms): 426 to 1,260 s each on 16 vCPUs (AMD EPYC, Intel Xeon).", "r²SCAN response to a field in VASP, 3 runs (100 atoms): 1,641 to 4,831 s each on 16 vCPUs (AMD EPYC).", "r²SCAN+rVV10 force constants in VASP, 3 runs (100 atoms): 447 to 631 s each on 16 vCPUs (AMD EPYC, Intel Xeon).", "r²SCAN+rVV10 elastic constants in VASP, 6 runs (100 atoms): 766 to 1,304 s each on 16 vCPUs (AMD EPYC).", "HSE06 levels in VASP, 4 runs (100 atoms): 209 to 216 s each on 16 vCPUs (AMD EPYC).", "r²SCAN optical spectrum in VASP, 4 runs (100 atoms): 607 to 945 s each on 16 vCPUs (AMD EPYC).", "r²SCAN response to a field in VASP, with no result: 58 s on 16 vCPUs (Intel Xeon)."]}